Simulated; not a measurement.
{"formula": "LaCu2Sn2", "space_group": "P2_1/m", "property": "Mössbauer parameters", "of": {"nucleus": "119Sn"}, "method": {"name": "r²SCAN", "program": "dft", "known_error": "In our tests its isomer shifts missed 27 measured ones by 0.12 mm/s on average, and its splittings were typically a quarter off, and too large for tin(II)."}, "notes": ["The parameters are for atoms at rest. Velocities are for the γ ray of 23.87 keV. The splitting has the sign of eQVzz, for the excited level's tabulated quadrupole moment Q of −132 mb (Stone, IAEA, INDC(NDS)-0833, 2021). A site's number counts its element's sites in the structure's order.", "The isomer shift is against CaSnO₃ or SnO₂, from the density at the nucleus by a straight line that is fitted to the measured shifts of 27 sites. How well it ranks similar crystals hasn't been tested.", "Spin–orbit coupling is left out, which can move the gradients at and beside Sn. In our tests it moved some heavy elements' by next to nothing, and Bi's in Bi₂Se₃ by over half."], "values": {"sites": {"Sn1": {"isomer_shift_mm_per_s": 1.7, "quadrupole_splitting_mm_per_s": -0.29, "Vzz_1e21_V_per_m2": 3.27, "asymmetry": 0.63, "Vzz_axis": "at 17° to its shortest bond (to Cu)"}, "Sn2": {"isomer_shift_mm_per_s": 1.95, "quadrupole_splitting_mm_per_s": 1.51, "Vzz_1e21_V_per_m2": -18.2, "asymmetry": 0.04, "Vzz_axis": "along c"}}, "mean_isomer_shift_mm_per_s": 1.82}, "structure": {"cell": {"a": 4.518, "b": 4.496, "c": 10.569, "beta": 90.77}, "sites": [["La", "2e", 0.2423, 0.25, 0.2395], ["Cu", "2e", 0.2519, 0.25, 0.634], ["Cu", "2e", 0.7856, 0.25, 0.9998], ["Sn", "2e", 0.2761, 0.25, 0.8758], ["Sn", "2e", 0.7487, 0.25, 0.5002]], "relaxed_in": "r²SCAN", "starting_structure": "a calculated one from the Alexandria database"}, "ground_state": {"method": "r²SCAN", "program": "dft", "energy_above_hull_meV_per_atom": 0, "magnetic_order": "none"}, "notes_on_the_results": {"notes": ["By Löwdin's projections, Sn1's valence shell holds 1.44 s and 3.31 p electrons, of which the p orbital along the axis of Vzz holds 1.09 electrons, and the two across it 1.11 each on average; Sn2's valence shell holds 1.47 s and 2.97 p electrons, of which the p orbital along the axis of Vzz holds 1.17 electrons, and the two across it 0.90 each on average. These counts move charge from anions to cations, so they compare only between sites with like neighbours, and to about 0.03 electron. In our tests such counts followed large changes of a gradient, but not always those of about 10%. In a few test crystals an s electron was worth about +3.6 mm/s of shift, and a p electron −0.4."]}, "run_times": {"this_property": ["r²SCAN single point with electric field gradients, 2 runs (10 atoms): 28 s (864 k-points) and 33 s (1,848 k-points) on 16 vCPUs.", "r²SCAN single point (10 atoms, 432 k-points): 34 s on 16 vCPUs (Intel Xeon).", "Together these used 25 vCPU-minutes."]}}